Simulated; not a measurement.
{"formula": "Cu2O", "space_group": "Pn-3m", "property": "a dopant's or impurity's charge states, levels and formation energy", "of": {"defect": "Bi on Cu's site"}, "series": ["Guests on Cu's site in Cu2O (Pn-3m)", "Bi on Cu's site in different crystals"], "results": {"r²SCAN": {"method": {"name": "r²SCAN supercell at one k-point, searched from several starting structures in PBEsol, corrected for its size, and set against HSE06's band edges, with the energies of the states that are stable or nearly so from a larger supercell of 120 atoms", "program": "VASP 6.6.1 for the supercells and the alignment of the band edges, and our DFT code for the host's permittivities, gap in HSE06 and competing phases, with our own scripts for the search, the relaxations and the size correction", "known_error": "As it's run here, against 16 measured levels of s and p elements on a site (12 in Si or Ge), this method was 0.09 eV off on average, or 7% of the gap (34% at worst), where guessing mid-gap is 31% off. That passed our mark. It gave no value for 2 more. The tests of the method as it's run here weren't blind: the calculation, and our rules for which values count, were refined after results on those cases had been seen, though nothing was fitted to them. Formation energies were checked only for 8 interstitial 3d metals in Si, and were 0.43 eV (16%) from measured ones on average, and mostly too low.", "formation_energies": "They are VASP's, all lowered by 0.03 eV, which is our DFT code's difference from it on single points at a charge of +1, each with its own elements. That is because VASP's PAW files here are lighter."}, "values": {"host_band_gap_in_HSE06_eV": 2.03, "stable_charges": [2, 1, 0, -1], "transition_levels": [{"charges": "+2/+1", "above_valence_band_eV": 0.59, "below_conduction_band_eV": 1.45}, {"charges": "+1/0", "above_valence_band_eV": 1.06, "below_conduction_band_eV": 0.97}, {"charges": "0/-1", "above_valence_band_eV": 1.8, "below_conduction_band_eV": 0.23}], "formation_energy_with_fermi_level_at_valence_band_top_eV": {"+2": 0.58, "+1": 1.16, "0": 2.23, "-1": 4.02, "-2": 6.17}, "formation_energy_with_fermi_level_in_mid_gap_eV": 2.18, "growth_for_these_energies": {"favours_the_defect": "most", "chemical_potentials_from_elements_at_0_K_eV": {"Bi": -0.94, "Cu": 0.0}, "in_equilibrium_with": ["the phases into which the crystal would decompose, in its place", "elemental Cu", "solid CuO from the Materials Project", "solid Bi₂CuO₄ from the Materials Project"]}, "unpaired_electrons": {"+2": 0, "+1": 1, "0": 2, "-1": 1}, "capture_of_a_carrier": {"charge_before": 0, "captures": "hole", "zero_phonon_line_eV": 1.06, "relaxation_energy_eV": 0.06, "mean_phonon_energy_meV": null, "huang_rhys_factor": null, "classical_barrier_to_nonradiative_capture_eV": null, "emission_peak_if_radiative_eV": 1.01, "emission_width_at_300_K_eV": 0.13}}, "bader_charges": {"method": "Bader's partition of r²SCAN's density in our DFT code, on VASP's structures and spins, in units of e. They are usually much smaller than formal charges.", "by_the_cell's_charge": {"+2": {"guest": 1.0, "atom_that_it_replaces": 0.57, "nearest_neighbours": [{"element": "O", "count": 2, "mean_charge": -1.16, "in_the_perfect_crystal": -1.15}]}, "+1": {"guest": 0.79, "atom_that_it_replaces": 0.57, "nearest_neighbours": [{"element": "O", "count": 2, "mean_charge": -1.17, "in_the_perfect_crystal": -1.15}]}, "0": {"guest": 0.55, "atom_that_it_replaces": 0.57, "nearest_neighbours": [{"element": "O", "count": 2, "mean_charge": -1.17, "in_the_perfect_crystal": -1.15}]}, "−1": {"guest": 0.28, "atom_that_it_replaces": 0.57, "nearest_neighbours": [{"element": "Cu", "count": 2, "mean_charge": 0.47, "in_the_perfect_crystal": 0.58}, {"element": "O", "count": 2, "mean_charge": -1.14, "in_the_perfect_crystal": -1.15}]}}}, "second_code": {"method": "Our DFT code repeated the stable states in r²SCAN as single points on VASP's structures and spins, with its own PAW files and its own energies of the elements. It then searched each for a lower electronic state, with the spin free and the atoms held. The structures, the band edges, any change in a larger supercell and any hydrogen-like estimate are taken from the first calculation, so those aren't checked.", "levels_above_valence_band": {"(+2/+1)": {"VASP_eV": 0.59, "dft_eV": 0.6, "difference_as_percent_of_the_gap": 0.5}, "(+1/0)": {"VASP_eV": 1.06, "dft_eV": 1.06, "difference_as_percent_of_the_gap": -0.4}, "(0/−1)": {"VASP_eV": 1.8, "dft_eV": 1.88, "difference_as_percent_of_the_gap": 4.2}}, "formation_energy_from_the_elements_in_mid_gap": {"VASP_eV": 1.27, "dft_eV": 1.24, "difference_as_percent": -2.4}, "search_by_charge": {"+2": "It found no state more than 0.05 eV lower.", "+1": "It found no state more than 0.05 eV lower.", "0": "It found no state more than 0.05 eV lower.", "−1": "It found no state more than 0.05 eV lower."}}, "g0w0": {"method": "Our DFT code ran G₀W₀ from r²SCAN, without spin–orbit coupling, on the host's own cell, with a k-mesh of 4×4×4, and on the defect's closed shells, with the supercell's 54 sites and one k-point. A closed shell's quasiparticle gives the level with the atoms held, and our own code corrects that for the cell's size, taking its charge as a point. VASP's energy of the relaxation that follows is added where an electron leaves, and subtracted where one arrives. A level that takes several electrons at once is the mean of its steps. These levels weren't converged in the cell's size or checked against measurements, and a d or f level can depend strongly on the functional from which G₀W₀ starts.", "host's_gap_eV": 1.7, "levels": {"(+2/+1)": {"r²SCAN's_level_as_percent_of_HSE06's_gap": 29, "G₀W₀'s_level_above_its_valence_band_eV": 0.04, "as_percent_of_its_gap": 2, "steps": [{"from_charge": 2, "to_charge": 1, "G₀W₀'s_level_with_the_atoms_held_eV": 0.14, "r²SCAN's_relaxation_energy_eV": 0.06, "change_in_a_larger_supercell_eV": -0.04}]}}}}, "HSE06": {"method": {"name": "HSE06 supercell at one k-point, with the atoms relaxed from where r²SCAN left them after a search in PBEsol, and corrected for its size, with r²SCAN's changes of energy in a larger supercell of 120 atoms", "program": "Our DFT code, after the semilocal runs in VASP 6.6.1, with our own scripts for the search, the relaxations and the size correction", "known_error": "As it's run here, against 18 measured levels of s and p elements on a site (13 in Si or Ge), this method was 0.08 eV off on average, or 9% of the gap (36% at worst), and mostly too high, where guessing mid-gap is 32% off. That passed our mark. The tests of the method as it's run here weren't blind: the calculation, and our rules for which values count, were refined after results on those cases had been seen, though nothing was fitted to them."}, "values": {"host_band_gap_eV": 2.03, "stable_charges": [2, 1, 0, -1], "transition_levels": [{"charges": "+2/+1", "above_valence_band_eV": 0.13, "below_conduction_band_eV": 1.9}, {"charges": "+1/0", "above_valence_band_eV": 0.69, "below_conduction_band_eV": 1.35}, {"charges": "0/-1", "above_valence_band_eV": 1.92, "below_conduction_band_eV": 0.11}]}}, "DD-RSH-CAM": {"method": {"name": "DD-RSH-CAM supercell at one k-point, with the atoms relaxed from where r²SCAN left them after a search in PBEsol, and corrected for its size, with r²SCAN's changes of energy in a larger supercell of 120 atoms", "program": "Our DFT code, after the semilocal runs in VASP 6.6.1, with our own scripts for the search, the relaxations and the size correction", "known_error": "As it's run here, against 16 measured levels of s and p elements on a site (13 in Si or Ge), this method was 0.10 eV off on average, or 10% of the gap (42% at worst), and mostly too high, where guessing mid-gap is 31% off. That passed our mark. It gave no value for 2 more. The tests of the method as it's run here weren't blind: the calculation, and our rules for which values count, were refined after results on those cases had been seen, though nothing was fitted to them."}, "values": {"host_band_gap_eV": 2.34, "stable_charges": null, "transition_levels": [{"charges": "+1/0", "above_valence_band_eV": null, "below_conduction_band_eV": null}]}}}, "formation_energy_from_the_elements_in_mid_gap": {"about": "The guest comes from its element at 0 K, and any atom that it replaces returns to its own, so no compound limits their chemical potentials. The Fermi level is in the middle of HSE06's gap, and each method has its own lowest charge there. The elements have r²SCAN's structures and magnetic orders in each method, but for weak moments and moves worth under 0.05 eV, and any change that r²SCAN found in a larger supercell is added in each. Unless it's noted otherwise, the r²SCAN and rev-vdW-DF2 values are VASP's, shifted by our DFT code's difference from it on single points in r²SCAN. The HSE06 value comes from the same code and supercells as its levels, with no dispersion forces. The rev-vdW-DF2 value comes from single points in VASP on r²SCAN's structures and spins, at each charge within 0.5 eV of the lowest in r²SCAN. HSE06's and rev-vdW-DF2's formation energies haven't been checked against measurements. The charge in mid-gap is +1 in r²SCAN, 0 in HSE06, +1 in rev-vdW-DF2.", "r²SCAN": {"program": "VASP, shifted towards our DFT code", "charge": 1, "energy_eV": 1.24}, "HSE06": {"program": "our DFT code", "charge": 0, "energy_eV": 1.86, "by_charge_with_fermi_level_at_valence_band_top_eV": {"+2": 1.04, "+1": 1.17, "0": 1.86, "−1": 3.78}}, "rev-vdW-DF2": {"program": "VASP, shifted towards our DFT code", "charge": 1, "energy_eV": 1.3}, "agreement": {"on_the_sign": "they agree", "spread_eV": 0.62, "spread_as_percent_of_the_mean_size": 42}}, "explaining_quantities": {"about": "These are for the first supercell, and the charges that came out stable, except those whose energy is only an estimate. Each functional relaxes from the last one's structure, and stops once it's predicted to gain under 8 meV more (16 in r²SCAN, after its first step), so distances may be a few hundredths of an Å off its own minimum, or still the last one's. One k-point can split bonds that should be equal, by as much as 6% for a soft centre in a narrow gap, and so a splitting of that size doesn't show a real distortion. A guest's move off its site may be false too. Orbitals are Kohn–Sham ones at the supercell's one k-point, which misses the band edges, and count from that functional's own valence-band top with no correction for the cell's charge, so they aren't transition levels. The nearest atoms needn't all be bonded.", "host_band_edges_on_r²SCAN's_structure_with_the_mean_potentials_aligned": {"r²SCAN": {"valence_band_top_eV": 0.0, "conduction_band_bottom_eV": 0.79}, "HSE06": {"valence_band_top_eV": -0.82, "conduction_band_bottom_eV": 1.21}}, "host_static_permittivity_in_r²SCAN_principal_values": [9.2, 9.2, 9.2], "r²SCAN": {"moments_and_shares": "within VASP's atomic spheres", "nearest_atoms_of_the_replaced_atom_Å": {"O": [1.84, 1.84]}, "by_charge": {"+2": {"nearest_atoms_Å": {"O": [2.28, 2.3]}, "guest_off_its_site_Å": 0.04, "largest_move_of_a_host_atom_Å": 0.49, "the_cell's_moment_μB": 0, "highest_filled_orbital": {"eV": -0.17, "percent_on_the_guest": 0}, "lowest_empty_orbital": {"eV": 0.37, "percent_on_the_guest": 24}}, "+1": {"nearest_atoms_Å": {"O": [2.3, 2.31]}, "guest_off_its_site_Å": 0.01, "largest_move_of_a_host_atom_Å": 0.48, "the_cell's_moment_μB": 1, "moment_on_the_guest_μB": 0.3, "highest_filled_orbital": {"eV": 0.36, "percent_on_the_guest": 24}, "lowest_empty_orbital": {"eV": 0.49, "percent_on_the_guest": 25}}, "0": {"nearest_atoms_Å": {"O": [2.34, 2.34]}, "guest_off_its_site_Å": 0.0, "largest_move_of_a_host_atom_Å": 0.51, "the_cell's_moment_μB": 2, "moment_on_the_guest_μB": 0.57, "highest_filled_orbital": {"eV": 0.47, "percent_on_the_guest": 24}, "lowest_empty_orbital": {"eV": 1.0, "percent_on_the_guest": 27}}, "-1": {"nearest_atoms_Å": {"O": [2.37, 2.76], "Cu": [2.58, 2.85, 2.91]}, "guest_off_its_site_Å": 0.49, "largest_move_of_a_host_atom_Å": 1.43, "the_cell's_moment_μB": 1, "moment_on_the_guest_μB": 0.26, "highest_filled_orbital": {"eV": 0.62, "percent_on_the_guest": 14}, "lowest_empty_orbital": {"eV": 0.84, "percent_on_the_guest": 22}}}}, "HSE06": {"moments_and_shares": "Hirshfeld's and Voronoi's, in our DFT code", "nearest_atoms_of_the_replaced_atom_Å": {"O": [1.84, 1.84]}, "by_charge": {"+2": {"nearest_atoms_Å": {"O": [2.26, 2.26]}, "guest_off_its_site_Å": 0.03, "largest_move_of_a_host_atom_Å": 0.45, "the_cell's_moment_μB": 0, "highest_filled_orbital": {"eV": -0.18, "percent_on_the_guest": 0}, "lowest_empty_orbital": {"eV": 1.03, "percent_on_the_guest": 27}}, "+1": {"nearest_atoms_Å": {"O": [2.27, 2.28]}, "guest_off_its_site_Å": 0.01, "largest_move_of_a_host_atom_Å": 0.44, "the_cell's_moment_μB": 1, "moment_on_the_guest_μB": 0.33, "highest_filled_orbital": {"eV": 0.53, "percent_on_the_guest": 27}, "lowest_empty_orbital": {"eV": 1.23, "percent_on_the_guest": 27}}, "0": {"nearest_atoms_Å": {"O": [2.32, 2.32]}, "guest_off_its_site_Å": 0.0, "largest_move_of_a_host_atom_Å": 0.48, "the_cell's_moment_μB": 2, "moment_on_the_guest_μB": 0.66, "highest_filled_orbital": {"eV": 0.67, "percent_on_the_guest": 27}, "lowest_empty_orbital": {"eV": 1.92, "percent_on_the_guest": 27}}, "-1": {"nearest_atoms_Å": {"O": [2.34, 2.56], "Cu": [2.61, 2.9]}, "guest_off_its_site_Å": 0.45, "largest_move_of_a_host_atom_Å": 1.18, "the_cell's_moment_μB": 1, "moment_on_the_guest_μB": 0.31, "highest_filled_orbital": {"eV": 0.98, "percent_on_the_guest": 19}, "lowest_empty_orbital": {"eV": 1.81, "percent_on_the_guest": 25}}}}, "DD-RSH-CAM": {"moments_and_shares": "Hirshfeld's and Voronoi's, in our DFT code", "nearest_atoms_of_the_replaced_atom_Å": {"O": [1.84, 1.84]}, "by_charge": {"+1": {"is_settled": false, "nearest_atoms_Å": {"O": [2.32, 2.32]}, "guest_off_its_site_Å": 0.0, "largest_move_of_a_host_atom_Å": 0.48, "the_cell's_moment_μB": 1, "moment_on_the_guest_μB": 0.21, "highest_filled_orbital": {"eV": 0.84, "percent_on_the_guest": 4}, "lowest_empty_orbital": {"eV": 2.18, "percent_on_the_guest": 21}}, "0": {"is_settled": false, "nearest_atoms_Å": {"O": [2.34, 2.34]}, "guest_off_its_site_Å": 0.0, "largest_move_of_a_host_atom_Å": 0.5, "the_cell's_moment_μB": 2, "moment_on_the_guest_μB": 0.45, "highest_filled_orbital": {"eV": 0.97, "percent_on_the_guest": 26}, "lowest_empty_orbital": {"eV": 2.92, "percent_on_the_guest": 20}}}}}, "structure": {"host": {"relaxed_in": "r²SCAN", "relaxed_by": "our DFT code", "origin_choice": 2, "cell": {"a": 4.247}, "sites": [["Cu", "4b", 0, 0, 0], ["O", "2a", 0.25, 0.25, 0.25]], "starting_structure": "a measured one from the Crystallography Open Database"}, "defect_in_r²SCAN": {"supercell_vectors_Å": [[0.0, -4.247, -8.493], [-8.493, 0.0, 4.247], [-4.247, 8.493, 0.0]], "the_16_nearest_atoms_from_the_guest_by_charge_Å": {"+2": [["O", -1.33, -1.31, -1.31], ["O", 1.31, 1.33, 1.34], ["Cu", 2.1, -2.1, -0.03], ["Cu", 2.07, -0.02, -2.13], ["Cu", -2.14, 2.07, 0.0], ["Cu", -0.04, 2.08, -2.13], ["Cu", -2.11, -0.01, 2.11], ["Cu", -0.02, -2.14, 2.08], ["Cu", 2.29, 2.29, 0.13], ["Cu", 0.09, 2.31, 2.28], ["Cu", 2.29, 0.13, 2.3], ["Cu", -0.16, -2.32, -2.29], ["Cu", -2.35, -2.29, -0.15], ["Cu", -2.35, -0.16, -2.29], ["O", 1.01, -3.17, 0.97], ["O", -1.07, 3.14, -1.03]], "+1": [["O", 1.32, 1.33, 1.34], ["O", -1.34, -1.33, -1.34], ["Cu", -0.02, 2.12, -2.1], ["Cu", 0.03, -2.11, 2.11], ["Cu", -2.09, -0.01, 2.14], ["Cu", 2.09, 0.0, -2.14], ["Cu", -2.15, 2.12, 0.04], ["Cu", 2.15, -2.12, -0.03], ["Cu", -0.12, -2.3, -2.29], ["Cu", -2.31, -2.28, -0.14], ["Cu", 2.31, 2.28, 0.14], ["Cu", 0.12, 2.31, 2.29], ["Cu", 2.32, 0.14, 2.29], ["Cu", -2.33, -0.12, -2.29], ["O", 0.99, 1.04, -3.18], ["O", 1.06, -3.17, 1.02]], "0": [["O", -1.35, -1.36, -1.34], ["O", 1.36, 1.36, 1.34], ["Cu", -2.1, -0.01, 2.14], ["Cu", 2.1, 0.01, -2.14], ["Cu", -0.01, 2.13, -2.12], ["Cu", 0.01, -2.14, 2.12], ["Cu", -2.12, 2.13, 0.02], ["Cu", 2.12, -2.13, -0.02], ["Cu", 2.32, 0.14, 2.28], ["Cu", -2.32, -0.15, -2.28], ["Cu", 0.14, 2.31, 2.3], ["Cu", -0.13, -2.31, -2.3], ["Cu", -2.33, -2.31, -0.15], ["Cu", 2.34, 2.31, 0.14], ["O", -3.17, 1.04, 1.07], ["O", 3.17, -1.05, -1.07]], "-1": [["O", -1.45, -1.29, -1.36], ["Cu", -0.85, 1.84, 1.59], ["O", 1.12, 1.61, 1.93], ["Cu", 1.87, 2.13, 0.34], ["Cu", 1.94, 0.0, 2.17], ["Cu", -0.34, -2.35, 1.86], ["Cu", 1.86, -0.34, -2.42], ["Cu", 1.87, -2.49, -0.32], ["Cu", -0.42, 1.88, -2.46], ["Cu", -2.46, -0.19, 1.99], ["Cu", -2.58, 2.03, -0.26], ["Cu", -0.42, -2.33, -2.47], ["Cu", -2.47, -2.43, -0.35], ["Cu", -2.51, -0.25, -2.44], ["O", 2.96, -1.41, -1.35], ["O", 0.77, 0.81, -3.4]]}}}, "notes": {"on all the methods": ["Charges from +4 to −2 were calculated, in a supercell of 54 atoms whose images lie 9.5 Å apart. There, at one mean-value k-point, away from Γ, VASP relaxed 75 defect structures with PBEsol, and then, with r²SCAN, the best at each charge that the defect held. A relaxation stops, often at its first step in the second functional, once it is predicted to gain under 4 meV more in the first or 8 meV in the second (16 after its first step), and that gain is counted. One that runs out of steps may have up to 50 meV left. The size correction (after Kumagai and Oba) uses a static permittivity of 9.2. Of the structures in PBEsol, 44 began from random distortions, at charges of +2, +1, 0, −1 and −2. Where PBEsol left other forms near the best there, the lowest few were relaxed in r²SCAN too. Last, five in PBEsol began from the best structure of a nearby charge. That stage, with its finds carried to nearby charges, lowered the first supercell's own state by 0.06 eV at −2.", "Only the nearest neighbours are listed, so longer bonds may be left out.", "Every value leaves out spin–orbit coupling, which in r²SCAN narrows the host's gap by 0.09 eV (11%).", "The host was relaxed with its symmetry kept. On a coarser k-mesh that both codes took, VASP's gap with the supercell's PAW files differs from our DFT code's in HSE06 by +0.007 eV (+0.4%), and in DD-RSH-CAM by +0.018 eV (+0.8%).", "DD-RSH-CAM's share of exact exchange comes from the electronic permittivity in r²SCAN, and wasn't made self-consistent. Fitted to the screening in the random-phase approximation on r²SCAN's bands, its inverse range is 1.37 Å⁻¹.", "The search can still miss a lower structure. In 91 settled defects of a random sample, twelve further random starting structures at each charge that they held lowered the least energy at some Fermi level by over 0.1 eV in 11, in r²SCAN's first supercell. The median of those falls was 0.4 eV (17% of the gap), and the largest 1.9 eV. Counting unstable charges too, 27 of 424 states fell by over 0.1 eV. This record's values include no such further random structures.", "At a charge of −2, the stage with random starts replaced the search's earlier state, for a gain of under 0.5 eV. That earlier state didn't go on to any larger supercell or hybrid, where it could be the lower. ", "To scale any error here, 0.1 eV is 4.9% of this crystal's gap in HSE06. The tests and other runs of ours that the methods' notes cite mostly used earlier builds of the programs."], "on r²SCAN": ["Aligned by the mean electrostatic potential, HSE06's valence-band top lies 0.82 eV below r²SCAN's, and its conduction-band bottom 0.42 eV above r²SCAN's, whose gap is 0.79 eV with the supercell's settings. Unless it is said below, a deep level stays put while those edges move, so its depth changes by that edge's shift.", "With r²SCAN, VASP also relaxed the states that are stable or nearly so in a larger supercell, of 120 atoms whose images lie 12.7 Å apart, and corrected them likewise. That changed their energies by +0.03 eV at +2, −0.02 eV at +1, −0.06 eV at 0, −0.05 eV at −1 and −0.01 eV at −2. The results include those changes, while the structures and the relaxation that follows a capture are the first cell's. Any other charge takes the change of the nearest one that was repeated. Counting from the valence-band top, the first cell alone gave (+2/+1) at 0.63 eV; (+1/0) at 1.11 eV; (0/−1) at 1.78 eV.", "At a charge of +2, it has 2 O at 2.29 Å, where Cu had 2 O at 1.84 Å. At a charge of +1, with one unpaired electron and 32% of the atoms' spin on one Bi, it has 2 O at 2.31 Å, where Cu had 2 O at 1.84 Å. At a charge of 0, with two unpaired electrons and 31% of the atoms' spin on one Bi, it has 2 O at 2.34 Å, where Cu had 2 O at 1.84 Å. At a charge of −1, with one unpaired electron and 41% of the atoms' spin on one Bi and one Cu, it has 2 O at 2.37 to 2.76 Å and 2 Cu at 2.58 to 2.85 Å, where Cu had 2 O at 1.84 Å and 1 Cu at 3.00 Å, and lies 0.5 Å off the site, and one O atom has moved 1.4 Å away from the defect's site.", "At a charge of −2 it or the atoms near it can rearrange, but the best such structure that was found misses being stable by 0.11 eV where it comes nearest: it has 2 O at 2.42 to 2.88 Å and 4 Cu at 2.56 to 2.95 Å, where Cu had 2 O at 1.84 Å and 1 Cu at 3.00 Å, and lies 0.5 Å off the site, and one O atom has moved 1.5 Å away from the defect's site.", "These energies put the crystal 34 meV per atom above its competing phases of other formulas, so it is taken as level with them, which narrows the chemical potentials' range or fixes them.", "At a charge of 0 the defect can capture a hole from the valence-band top, which frees 1.06 eV. The atoms then move, by 1.8 amu^½ Å in mass-weighted distance, and give 0.06 eV to phonons, so the emission peaks at 1.01 eV. They relax too little within the cell for the phonons' energy to be told from noise, but by a classical estimate the band is 0.13 eV wide at half its height at 300 K. As it came, that energy is 43 meV, for a Huang–Rhys factor of 1.3, which is only for information. The two states' parabolas cross 4.5 eV up, which is the classical barrier to capture without light. Any error in HSE06's gap passes into these energies. With so little relaxation the barrier can't be told from noise either. In our tests of an earlier version of this method in GaN, emission peaks were 0.15 to 0.9 eV too low, or 4 to 26% of its gap.", "Spin–orbit coupling is left out, and could move a level in the 6p shell of Bi by half an eV or more, though hardly one in its 6s shell.", "O₂ is taken as no richer than at 1000 K and 1 bar, and all else is at 0 K.", "The supercell's shape and volume were held, and the strain around this Bi reaches its images, so the formation energies may be too high or too low.", "The level (+2/+1) lies inside r²SCAN's own valence band, and would leave the gap if it moved with that edge to HSE06's. The level (0/−1) lies inside r²SCAN's own conduction band, and would leave the gap if it moved with that edge to HSE06's.", "The chemical potentials rest on energies at 0 K in r²SCAN, by our DFT code, of the elements, the host and any competing phases, each relaxed within its symmetry and searched for lower magnetic states in small cells. Those phases were picked from lists of known and predicted crystals by earlier calculations and learned potentials' estimates, so one may have been missed. Unmeasured cells that seem to be only the host with a little of the guest weren't counted."], "on HSE06": ["Our DFT code then relaxed the perfect cell and five of the defect's structures in HSE06, on the same lattice. The perfect cell's atoms moved by up to 0.01 Å, which gained 0.01 eV, and the defect's structures were given the same moves beforehand. The valence-band top is the perfect cell's highest level, moved by HSE06's step from its k-point to the true top, and the gap of 2.0 eV is HSE06's by our DFT code.", "At each structure's end our DFT code searched for a lower electronic state, with the net spin free. The atoms were held in that search, so it can miss a state that is lower only once they have moved. For the states that count it found none more than 0.03 eV lower.", "With r²SCAN, VASP also relaxed the states that are stable or nearly so in a larger supercell, of 120 atoms whose images lie 12.7 Å apart, and corrected them likewise. That changed their energies by +0.03 eV at +2, −0.02 eV at +1, −0.06 eV at 0, −0.05 eV at −1 and −0.01 eV at −2. HSE06 wasn't run in that cell, and its energies at those charges are given the same changes. Any other charge takes the change of the nearest one that was repeated.", "Counting from the valence-band top, the study from r²SCAN's energies, in the same gap, has (+2/+1) at 0.59 eV; (+1/0) at 1.06 eV; (0/−1) at 1.80 eV.", "At a charge of +2, it has 2 O at 2.26 Å, where Cu had 2 O at 1.84 Å. At a charge of +1, with one unpaired electron and 41% of the atoms' spin on one Bi and one Cu, it has 2 O at 2.27 Å, where Cu had 2 O at 1.84 Å. At a charge of 0, with two unpaired electrons and 32% of the atoms' spin on one Bi, it has 2 O at 2.32 Å, where Cu had 2 O at 1.84 Å. At a charge of −1, with one unpaired electron and 57% of the atoms' spin on one Bi and two Cu, it has 2 O at 2.34 to 2.56 Å and 1 Cu at 2.61 Å, where Cu had 2 O at 1.84 Å, and lies 0.5 Å off the site, and one O atom has moved 1.2 Å away from the defect's site.", "At a charge of −2 it can rearrange, but the best such structure that was found misses being stable by 0.05 eV where it comes nearest: it has 2 O at 2.37 to 2.69 Å and 3 Cu at 2.59 to 2.83 Å, where Cu had 2 O at 1.84 Å and 1 Cu at 3.00 Å, and lies 0.5 Å off the site, and one O atom has moved 1.3 Å away from the defect's site.", "The defect's own relaxation in HSE06 gained 0.05 eV at +2, 0.04 eV at +1, 0.04 eV at 0, 0.16 eV at −1 and 0.22 eV at −2.", "Of that relaxation, 0.02 eV is the correction for the cell's size, mostly for the ions' polarisation beyond it. The motion and its forces are only those within the cell. By the forces that set off that motion, the phonons' mean energy is 53 meV. That makes the band 0.18 eV wide at half its height in the cold, and 0.21 eV at 300 K. The two states' parabolas cross 3.4 eV up, which is the classical barrier to capture without light. Any error in HSE06's gap passes into these energies. Stiff modes rule the phonons' mean energy, and far softer ones the atoms' motion, so that Huang–Rhys factor can't be trusted. This hybrid's light, as it's calculated here, wasn't checked against measurement.", "Spin–orbit coupling is left out, and could move a level in the 6p shell of Bi by half an eV or more, though hardly one in its 6s shell. That near the valence-band top, and at so high a charge, (+2/+1) may not lie in the gap at all, given the error of the correction for the cell's size.", "The level (0/−1) lies so near the conduction-band bottom that the charge −1 may not be stable."], "on DD-RSH-CAM": ["Our DFT code then relaxed the perfect cell and five of the defect's structures in DD-RSH-CAM, on the same lattice. The perfect cell's atoms moved by up to 0.01 Å, which gained 0.01 eV, and the defect's structures were given the same moves beforehand. The valence-band top is the perfect cell's highest level, moved by DD-RSH-CAM's step from its k-point to the true top, and the gap of 2.3 eV is DD-RSH-CAM's by our DFT code. DD-RSH-CAM's share of exact exchange falls from 100% at short range to 12% at long range, which is the inverse of the crystal's electronic permittivity, and is half way between at 0.3 Å. In our tests DD-RSH-CAM gives Cu₂O its measured gap, but makes those of CuCl, CuBr and CuI 0.5 to 0.8 eV too wide.", "At each structure's end our DFT code searched for a lower electronic state, with the net spin held, since that search didn't finish in the perfect cell. The atoms were held in that search, so it can miss a state that is lower only once they have moved. For the states that count it found none more than 0.03 eV lower.", "With r²SCAN, VASP also relaxed the states that are stable or nearly so in a larger supercell, of 120 atoms whose images lie 12.7 Å apart, and corrected them likewise. That changed their energies by +0.03 eV at +2, −0.02 eV at +1, −0.06 eV at 0, −0.05 eV at −1 and −0.01 eV at −2. DD-RSH-CAM wasn't run in that cell, and its energies at those charges are given the same changes. Any other charge takes the change of the nearest one that was repeated.", "As the Fermi level rises through the gap, the defect's charge seems to go from +1 to 0. (+1/0) isn't settled, and came out 1.31 eV above the valence-band top and 1.03 eV below the conduction-band bottom. No negative state was found to be stable in the gap (though the crossing (0/−1) lies only 0.34 eV inside the conduction band).", "Counting from the valence-band top, the study from r²SCAN's energies, in HSE06's gap of 2.0 eV, has (+2/+1) at 0.59 eV; (+1/0) at 1.06 eV; (0/−1) at 1.80 eV. That puts (+2/+1) 1.45 eV, (+1/0) 0.97 eV and (0/−1) 0.24 eV below HSE06's conduction-band bottom.", "At a charge of +1, with one unpaired electron, it has 2 O at 2.32 Å, where Cu had 2 O at 1.84 Å. At a charge of 0, with two unpaired electrons and 38% of the atoms' spin on one Bi and six Cu, it has 2 O at 2.34 Å, where Cu had 2 O at 1.84 Å.", "At a charge of −2 it can rearrange, but the best such structure that was found misses being stable by 0.67 eV where it comes nearest: it has 2 O at 2.38 to 2.60 Å and 3 Cu at 2.63 to 2.88 Å, where Cu had 2 O at 1.84 Å and 1 Cu at 3.00 Å, and lies 0.5 Å off the site, and one O atom has moved 1.2 Å away from the defect's site.", "The defect's own relaxation in DD-RSH-CAM gained 0.10 eV at +2, 0.09 eV at +1, 0.09 eV at 0, 0.32 eV at −1 and 0.46 eV at −2.", "The following capture's numbers are only for information, and aren't settled, since its level isn't. At a charge of 0 the defect can capture a hole from the valence-band top, which frees 1.31 eV. The atoms then move, by 1.1 amu^½ Å in mass-weighted distance, and give 0.01 eV to phonons, so the emission peaks at 1.30 eV. They relax too little within the cell for the phonons' energy to be told from noise, but by a classical estimate the band is 0.05 eV wide at half its height at 300 K. The two states' parabolas cross 42.2 eV up, which is the classical barrier to capture without light. Any error in DD-RSH-CAM's gap passes into these energies.", "Spin–orbit coupling is left out, and could move a level in the 6p shell of Bi by half an eV or more, though hardly one in its 6s shell."]}, "run_times": ["HSE06 single point, with a search for lower states, in our DFT code, 2 runs (54 atoms): 306 to 329 s each on 8 vCPUs (AMD EPYC).", "HSE06 relaxation, with a search for lower states, in our DFT code, 7 runs (54 atoms): 165 to 3,148 s each on 8 vCPUs (AMD EPYC, Intel Xeon).", "HSE06 band edges of the host in our DFT code (6 atoms): 7 s on 16 vCPUs (AMD EPYC).", "DD-RSH-CAM single point, with a search for lower states, in our DFT code, 2 runs (54 atoms): 1,873 to 2,139 s each on 8 vCPUs (AMD EPYC).", "DD-RSH-CAM relaxation, with a search for lower states, in our DFT code, 7 runs (54 atoms): 234 to 5,576 s each on 8 vCPUs (AMD EPYC, Intel Xeon).", "DD-RSH-CAM band edges of the host in our DFT code (6 atoms): 8 s on 16 vCPUs (AMD EPYC).", "HSE06 single point of a reference in our DFT code, 2 runs (1 to 2 atoms): 30 to 38 s each on 8 vCPUs (AMD EPYC).", "r²SCAN single point, with a search for lower states, in our DFT code, 5 runs (54 atoms): 101 to 210 s each on 8 vCPUs (AMD EPYC, Intel Xeon).", "r²SCAN single point of a reference in our DFT code, 2 runs (1 to 2 atoms): 4 to 5 s each on 8 vCPUs (AMD EPYC).", "G₀W₀ of the host in our DFT code (6 atoms): 28 s on 16 vCPUs (Intel Xeon).", "G₀W₀ of a doped supercell in our DFT code (54 atoms): 68 s on 16 vCPUs (AMD EPYC)."]}